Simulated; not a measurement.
{"formula": "AgGaSiSe4", "space_group": "I-4", "property": "spin–orbit splittings at the band edges", "method": {"name": "r²SCAN with spin–orbit coupling", "program": "dft", "known_error": "In our tests on 11 semiconductors with no atom heavier than tellurium, r²SCAN's split-off energies were typically 5% under the measured ones (in Carrier and Wei, arXiv:cond-mat/0403409), while its gaps are usually too narrow, and its spin splittings have had only one test against measurement (Sakano et al., arXiv:1205.3005)."}, "notes": ["The bands, and so the gap, were made self-consistent with spin–orbit coupling, with no atom moved.", "Coordinates of k are in the reciprocal axes of the conventional cell.", "The remaining notes are on the crystal's structure and ground state.", "r²SCAN+rVV10 puts Cu's and Ag's filled d levels too high, so such a compound's gap is typically 0.6 to 1.1 eV too narrow, and can close."], "structure": {"cell": {"a": 5.913, "c": 9.972}, "sites": [["Ag", "2a", 0, 0, 0], ["Ga", "2b", 0, 0, 0.5], ["Si", "2c", 0, 0.5, 0.25], ["Se", "8g", 0.2249, 0.2444, 0.3587]], "relaxed_in": "r²SCAN+rVV10", "starting_structure": "a calculated one from the Alexandria database"}, "values": {"r²SCAN_gap_without_the_coupling_eV": 2.21, "r²SCAN_gap_with_the_coupling_eV": 2.19, "valence_top_at": "near k = (0.67, 0.08, 0)", "conduction_bottom_at": "Γ", "valence_spin_splitting_meV": 29, "conduction_spin_splitting_meV": 0, "conduction_spin_splitting_coefficient_α_eV_Å": "under 0.05"}, "measured": ["Measured on AgGaSiSe4 (orthorhombic): band gap 2.63 eV.", "Measured on AgGaSiSe4 (orthorhombic): band gap 2.33 eV (300 K)."], "ground_state": {"method": "r²SCAN+rVV10", "program": "dft", "energy_above_hull_meV_per_atom": 0, "magnetic_order": "none"}, "notes_on_the_results": {"notes": ["Without the coupling, neither edge is a threefold level that lies clear of the other bands, so no split-off energy is given.", "Spins at the valence edge: the band's two branches lie 29 meV apart. The edge is a valley away from the k-points at which time reversal makes them meet, so it has no linear coefficient. Of such points the band comes nearest to the edge at the zone-boundary point k = (0.5, 0.5, 0), 48 meV lower, near which its branches part by 2αk, with α of 0.15 eV Å roughly along [1 3 0] and 0.08 across it.", "Spins at the conduction edge: the band's two branches lie within 1 meV of each other. Near Γ they have no splitting that is linear in k, or one with a coefficient under 0.05 eV Å. The fit gives about 0.013, which is too small to be resolved here."]}, "run_times": {"this_property": ["r²SCAN single point, 2 runs (7 atoms): 7 s (4×4×4 k-mesh) and 13 s (245 k-points) on 4 vCPUs (AMD EPYC).", "r²SCAN single point with band energies, 3 runs (7 atoms, 4×4×4 k-mesh): from 8 s (bands at 15 k-points) to 16 s (bands at 63 k-points) on 4 vCPUs (AMD EPYC), summing to 35 s.", "r²SCAN+SOC single point with band energies (7 atoms, 4×4×4 k-mesh, with a search for the band edges over many further k-points): 18 s on 16 vCPUs (AMD EPYC).", "Together these used 8.5 vCPU-minutes."]}}